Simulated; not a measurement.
{"formula": "Sr2Ag(PO4)2", "space_group": "C2/m", "property": "refractive index and optical absorption", "method": {"name": "r²SCAN by independent particles, moved to HSE06's gap, without excitons, local fields, phonons or spin–orbit coupling", "program": "dft", "known_error": "We have no test on magnets, and in our tests on 54 other crystals with direct gaps over 1.2 eV, it missed the refractive index measured below the gap by 3% on average."}, "notes": ["The onsets share the error of HSE06's gap. We have no test on such magnets, and in our tests on 44 magnetic insulators of 3d metals HSE06 missed the measured gap by 0.7 eV on average.", "The remaining notes are on the crystal's structure and ground state.", "r²SCAN can choose the wrong magnetic order, or give one to a crystal that really has none."], "caution": "Some of these results are doubtful; see the notes after them.", "values": {"refractive_index_at_long_wavelengths": 1.83, "electronic_permittivity": 3.33, "refractive_index_at_589_nm": 2.21, "refractive_index_at_589_nm_by_polarisation": {"at 8° from c": 1.66, "nearly perpendicular to the bc plane": 1.92, "along b": 2.87}, "birefringence_at_long_wavelengths": 0.385, "birefringence_at_589_nm": 1.207, "abbe_number": null, "onset_of_direct_absorption_at_1_per_μm_eV": 2.32, "onset_above_band_gap_eV": 0.12, "onset_of_direct_absorption_at_10_per_μm_eV": 2.32, "direct_absorption_at_589_nm_per_μm": 0, "efficiency_of_an_ideal_solar_cell_0.5_μm_thick_by_direct_absorption_percent": 8.2}, "structure": {"cell": {"a": 11.746, "b": 5.24, "c": 6.52, "beta": 105.82}, "sites": [["Ag", "2a", 0, 0, 0], ["Sr", "4i", 0.33, 0, 0.2847], ["P", "4i", 0.3509, 0, 0.7846], ["O", "4i", 0.2286, 0, 0.6227], ["O", "4i", 0.4498, 0, 0.6754], ["O", "8j", 0.1424, 0.2636, 0.0667]], "relaxed_in": "r²SCAN", "starting_structure": "a calculated one, made by putting other elements into a structure from the Materials Project or the Crystallography Open Database and relaxing it with the learned potential PET-OMat"}, "ground_state": {"method": "r²SCAN", "program": "dft", "energy_above_hull_meV_per_atom": 4, "magnetic_order": "antiferromagnetic"}, "notes_on_the_results": {"notes": ["Every transition is moved up by 1.39 eV, which makes the least direct gap 2.32 eV, as in HSE06. The band gap in HSE06 is 2.20 eV, and without phonons nothing is absorbed between the two.", "The transition across r²SCAN's least direct gap is weak: its Kane energy 2|p|²/m is 0.28 eV, as a mean over polarisations. No transition at that point up to 3.0 eV higher has a mean Kane energy of 1 eV. But absorption is strong just above that gap, so the transition across the least direct gap doesn't describe the edge.", "Some polarisation reaches 1 per μm at 2.32 eV, but from 2.73 to 3.20 eV none does, and only at 3.45 eV do they all. The first polarisation lies at 7° from b and the last at 18° from c, 82° apart. In between, the strongest absorption falls back to 0.00 per μm, at 2.76 eV.", "Up to 9 eV, the mean ε₂, smoothed, has peaks of 2.6 at 3.6 eV, 0.76 at 4.7 eV and 0.77 at 5.6 eV.", "The mean index doesn't rise from 656 nm to 486, where it is 2.03 and 0.64, so it has no Abbe number.", "Sunlight (AM1.5G) offers 10.6 mA/cm² above the band gap of 2.20 eV, of which a film 500 nm thick on a mirror, with no reflection at its front, absorbs 4.8 by direct transitions. With only the radiative loss of a perfect absorber with that gap, a film's efficiency would be 8.2%. That is as uncertain as the absorption near the edge.", "The shift exceeds the gap that it corrects, so the strength of the absorption near the edge is uncertain. Where that absorption is strong, the index is uncertain too, even at long wavelengths. In a magnet one shift for all transitions is crude, and those within an ion's own shell, which colour many such crystals, are missing. Local fields, which are strong in a molecule or a molecular ion, would lower the index most along its bonds, and can halve the birefringence.", "A weaker band lies below the main absorption, and the onset at 1 per μm may be either's.", "The remaining notes are on the crystal's structure and ground state.", "Without a U, the gap in r²SCAN of a compound with moments on an open d shell can be several times too narrow."]}, "run_times": {"this_property": ["HSE06 single point with band energies (26 atoms, 24 k-points, bands at 7 k-points, spin-polarised): 72 s on 16 vCPUs (AMD EPYC).", "r²SCAN single point with independent-particle optics, 2 runs (26 atoms, 108 k-points, spin-polarised): 46 s (1 k-point for the optics, 54 empty bands) and 20 min (101 empty bands) on 16 vCPUs (AMD EPYC).", "Together these used 5.8 vCPU-hours."]}}